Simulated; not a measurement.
{"property": "core-level binding energies and their shifts (XPS)", "surface": "bare NiAl(110)", "species": "H2Se (hydrogen selenide), adsorbed whole. Its Se is bonded to 1 Ni of the surface.", "structure_from": "r²SCAN+rVV10 in our DFT code relaxed it, after a search with a learned potential. It's the lowest structure found in which the adsorbate stays whole, but the search also met a lower product of a reaction. In that functional it lies at -0.50 eV from the clean slab and the free adsorbate.", "series": ["Core levels after adsorption of the hydrides of Ge, As, Se and Br on bare NiAl(110), changing the element", "Core levels after adsorption of the hydrides of group 16 on bare NiAl(110), changing the element", "Core levels after adsorption of H2Se on bare silicides and aluminides, changing the compound"], "slab": "The slab was cut from the bulk crystal, with 4 atomic layers. The lowest 2 are held at the bulk's places. Here its cell has 32 Ni, 32 Al, Se and 2 H in all, on 0.92 nm², which makes 1.08 of the added species per nm².", "definition": "A binding energy is the energy that takes one electron out of that atom's core shell, with the other electrons relaxed and the nuclei held, as in the main line of an X-ray photoelectron spectrum (XPS). It counts from the Fermi level. For a shift from a gas, the clean face's work function is added. A shift is this line less the other, so that a positive one is a higher binding energy. Its initial-state part is the change in the depth of the shell's Kohn–Sham level without a hole, and its final-state part is the rest, which is negative where the hole is better screened. Satellites, multiplets and vibrations are left out.", "method": "Plane-wave PAW DFT in VASP 6.6.1, in r²SCAN, RPBE and PBEsol, all on that one structure, with a cutoff of 450 eV, real-space projectors, Gaussian smearing of 0.15 eV, a Γ-centred 3×3 mesh, and the Coulomb kernel cut off across the vacuum. The PAW files are Ni, Al_GW, Se_GW and H. Each energy is the difference of two self-consistent total energies, with and without the hole (ΔSCF). The hole is spherical and has no spin, and the rest of the core is frozen. The runs have no spin. The electron goes to the Fermi level. Our own classical correction, for a charge and its mirror image with the calculated dipole, takes out the repulsion of the hole's periodic images. Charges are Bader's, from critic2, and count the hole's own. They're only a rough guide to a shift, since a hole makes its atom's basin swell, and the border between two atoms of one element moves easily. So a species' gain of Bader electrons overstates what the hole draws from the slab, most of all where its atom is bonded to the surface. A bond here is a distance within about 0.4 Å of the sum of two covalent radii.", "scale": "The calculation gives only differences, so each functional is made to match one measured line of each element, which no shift depends on: Se 3d5/2 at 53.1 eV from the Fermi level in 2H-NbSe₂ (as given by Merentsov et al., 2023); Ni 2p3/2 at 852.8 eV from the Fermi level in NiAl (as given by Hsu et al., 1988); Al 2p3/2 at 72.7 eV from the Fermi level in aluminium (as given by Preobrajenski et al., 2021).", "known_errors": "Our lab check was on faces of metals, clean and with atoms or small molecules. r²SCAN missed 19 measured shifts of the substrate's own top atoms by 0.07 eV on average, or 20% of their mean size (RPBE by 0.06 eV and PBEsol by 0.06 eV), and by 0.1 at most, and had the right sign in 15 of the 15 of 0.2 eV or more. It missed 34 binding energies by 0.20 eV on average, or 0.05% (RPBE by 0.26 eV and PBEsol by 0.27 eV), and by 0.7 at most. In a change of those from one species or surface to another it missed by 0.29 eV, or 23% of the changes' mean size. That met our own marks. It had no case like this one, with such a species on this sort of substrate, so these values' errors may be larger. The scale of Se and Al is set in a metallic crystal, and carries over to other materials less well. On such scales r²SCAN's binding energies of gases were off from measurements by -0.1 to +0.1 eV for Sn, -1.2 to -0.3 eV for Ti, -1.1 to -0.3 eV for Cr, +0.3 to +0.4 eV for Fe and +0.2 to +0.9 eV for Co (at most 0.3%), and no other element was tested. A distance between such a line and another element's has that error too, and shifts between like compounds should be surer. On the molecules by which we chose the PAW files, r²SCAN's shifts differed on average from those of all-electron PySCF, whose whole core relaxes, by 0.03 eV for Se (2%; 2 molecules; 0.03 eV in the final-state part alone), 0.08 eV for Ni (8%; 3 molecules; 0.23 eV in the final-state part alone) and 0.15 eV for Al (6%; 6 molecules; 0.09 eV in the final-state part alone). In tests on Al, Cu or Ru, a line moved by 0.02 eV on average and 0.07 at most with the holes twice as far apart, at the same coverage (6 holes, in PBEsol); by 0.01 eV on average and 0.02 at most with a finer k-mesh (6 holes, in PBEsol); by 0.04 eV on average and 0.14 at most with a cutoff of 600 eV and exact projectors (6 holes, in r²SCAN). At the top of a tall species the holes' distance moved one by 0.11 eV. No thicker slab of a metal was tested. No shift of a surface species from a free molecule was checked against measurements, and such a one also has the error of the face's vacuum level. The lines are for this coverage, and include the field of the species in the other cells. In three PBEsol tests outside metals, a quarter of the coverage moved a line by 0.14 to 0.37 eV, or 14 to 27% of the species' change to the vacuum level. A line also depends on its structure: bonds 0.02 Å shorter moved one molecule's Hf 4f by 0.22 eV.", "substrate": {"about": "Its own lines are of a hole in a supercell of 128 atoms of the bulk crystal, at the slab's calculated lattice. The scales' crystals have lattices of their own, so even a pure metal's line can differ a little from the one that sets its scale.", "binding_energy_eV": {"Ni 2p3/2": {"r²SCAN": 852.87, "RPBE": 852.87, "PBEsol": 852.87}, "Al 2p3/2": {"r²SCAN": 72.42, "RPBE": 72.48, "PBEsol": 72.46}}, "clean_face's_work_function_eV": {"r²SCAN": 4.83, "RPBE": 4.62, "PBEsol": 4.81}, "work_function_with_the_species_in_r²SCAN_eV": 4.14}, "lines": [{"line": "Se 3d5/2", "atom": "Se1", "which_is": "Se in H2Se, bonded to 2 H, and to Ni of the surface", "atoms_like_it_with_itself": 1, "bond_lengths_ang": {"H": [1.48, 1.48], "surface Ni": [2.41]}, "height_over_the_clean_face's_outermost_heavy_atom_ang": 2.4, "binding_energy_eV": {"r²SCAN": 56.25, "RPBE": 56.01, "PBEsol": 55.92}, "shifts": [{"from": "free H2Se's Se bonded to 2 H", "eV": {"r²SCAN": -1.4, "RPBE": -1.65, "PBEsol": -1.48}, "initial-state_part_in_r²SCAN_eV": 2.02, "final-state_part_in_r²SCAN_eV": -3.42}], "in_r²SCAN": {"bader_charge_without_and_with_the_hole_e": [0.22, 0.13], "species'_gain_of_bader_electrons_with_the_hole": 0.72, "correction_for_the_hole's_images_already_included_eV": -0.01}}, {"line": "Ni 2p3/2", "atom": "Ni2", "which_is": "surface Ni bonded to 6 Al and 4 Ni, and to Se of the species", "atoms_like_it_with_itself": 1, "bond_lengths_ang": {"Al": [2.5, 2.5, 2.51, 2.51, 2.54, 2.54], "Ni": [2.9, 2.9, 2.9, 2.94], "species Se": [2.41]}, "height_over_the_clean_face's_outermost_heavy_atom_ang": 0.0, "binding_energy_eV": {"r²SCAN": 852.74, "RPBE": 852.73, "PBEsol": 852.72}, "shifts": [{"from": "the substrate's own line", "eV": {"r²SCAN": -0.13, "RPBE": -0.14, "PBEsol": -0.15}, "initial-state_part_in_r²SCAN_eV": 0.0, "final-state_part_in_r²SCAN_eV": -0.13}], "in_r²SCAN": {"bader_charge_without_and_with_the_hole_e": [-1.32, -0.54], "correction_for_the_hole's_images_already_included_eV": 0.0}}], "agreement_of_the_functionals": {"shifts_whose_sign_they_agree_on": 2, "shifts_whose_sign_they_disagree_on": 0, "their_mean_span": "0.13 eV, or 17% of the shifts' mean size"}, "clean_face's_top_atoms'_binding_energies_in_r²SCAN_eV": ["Ni bonded to 6 Al and 4 Ni, 0.2 Å deep: 852.50", "Ni bonded to 8 Al and 6 Ni, 2.1 Å deep: 852.83"], "structure": {"about": "In Å, with z along the outward normal. The atoms with lines are numbered, and the rest of the species and the slab's nearest atoms follow.", "cell_ang": [[11.43, 0.0, 0.0], [-5.715, 8.082, 0.0], [0.0, 0.0, 20.0]], "atoms": ["Se1 0.00 0.00 0.00", "Ni2 0.00 0.04 -2.40", "H 1.10 0.87 0.48", "H -1.01 0.98 0.47", "Al 1.47 2.06 -2.49", "Al -1.47 2.06 -2.48", "Al 1.41 0.01 -4.48", "Al -1.41 0.01 -4.48", "Al -1.46 -2.03 -2.47", "Al 1.47 -2.03 -2.47", "Ni 0.00 2.02 -4.52", "Ni 2.89 0.01 -2.62", "Ni -2.89 0.01 -2.62", "Ni 0.00 -2.00 -4.52"]}, "run_times": ["the ground state of a slab in VASP, in PBEsol and then RPBE and then r²SCAN (67 atoms): 981 s on 16 vCPUs (Intel Xeon).", "a core hole of a slab in VASP, in PBEsol and then RPBE and then r²SCAN, 2 runs (67 atoms): 963 to 1,165 s each on 16 vCPUs (AMD EPYC)."]}